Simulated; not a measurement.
{"formula": "Ti2TeS6", "space_group": "C2/m", "property": "refractive index and optical absorption", "method": {"name": "r²SCAN+rVV10 by independent particles, moved to HSE06's gap, without excitons, local fields, phonons or spin–orbit coupling", "program": "dft", "known_error": "In our tests on 54 crystals with direct gaps over 1.2 eV, it missed the refractive index measured below the gap by 3% on average, while Abbe numbers were about a quarter too high, and absorption near the edge was often only half the measured."}, "notes": ["Local fields would lower the index and the absorption most for light polarised perpendicular to its layers. In our tests on four layered semiconductors, that index less the one within the layers was 0.2 to 0.6 too high, so a large birefringence may be half the real one, and a small one many times too small or of the wrong sign. If p, d or f levels of Te form a band edge, spin–orbit coupling mixes them, which can brighten a weak or forbidden transition, though not one that parity forbids, and can shrink the spread between polarisations.", "Coordinates of k are in the reciprocal axes of the conventional cell."], "caution": "The crystal's structure or ground state is in some doubt; see the notes after the results.", "structure": {"cell": {"a": 15.708, "b": 3.529, "c": 7.232, "beta": 103.86}, "sites": [["Ti", "4i", 0.3272, 0, 0.6569], ["Te", "2a", 0, 0, 0], ["S", "4i", 0.1703, 0, 0.1054], ["S", "4i", 0.1707, 0, 0.576], ["S", "4i", 0.489, 0, 0.7302]], "relaxed_in": "r²SCAN+rVV10", "starting_structure": "a calculated one from the Alexandria database"}, "values": {"refractive_index_at_long_wavelengths": 3.82, "electronic_permittivity": 14.6, "refractive_index_at_589_nm": 2.48, "refractive_index_at_589_nm_by_polarisation": {"at 46° from a": 2.15, "along b": 2.73, "at 32° from c": 3.28}, "birefringence_at_long_wavelengths": 1.557, "birefringence_at_589_nm": 1.131, "abbe_number": null, "onset_of_direct_absorption_at_1_per_μm_eV": 1.02, "onset_above_band_gap_eV": 0.37, "onset_of_direct_absorption_at_10_per_μm_eV": 1.36, "direct_absorption_at_589_nm_per_μm": 39, "efficiency_of_an_ideal_solar_cell_0.5_μm_thick_by_direct_absorption_percent": 16.6}, "ground_state": {"method": "r²SCAN+rVV10", "program": "dft", "energy_above_hull_meV_per_atom": 64, "magnetic_order": "none"}, "notes_on_the_results": {"notes": ["Every transition is moved up by 0.43 eV, which makes the least direct gap 0.92 eV, as in HSE06. The band gap in HSE06 is 0.66 eV, and without phonons nothing is absorbed between the two.", "The transition across r²SCAN+rVV10's least direct gap, at the zone-boundary point k = (0, 0, 0.5), is forbidden or nearly so: its Kane energy 2|p|²/m is under 0.01 eV. The first transition at that point whose mean Kane energy is 1 eV or more lies 0.94 eV higher.", "Some polarisation reaches 1 per μm at 0.98 eV, and at 1.47 eV all of them do, a spread of 0.50 eV. The first polarisation lies perpendicular to the ab plane and the last at 36° from c, 52° apart.", "Up to 8 eV, the mean ε₂, smoothed, has peaks of 19 at 1.6 eV, 8.9 at 2.8 eV and 14 at 4.6 eV.", "Light of 589 nm lies above the direct gap, so the index there is the real part of a complex one, which we haven't tested and which can change fast with the wavelength. The mean index doesn't rise from 656 nm to 486, where it is 3.50 and 3.08, so it has no Abbe number.", "Sunlight (AM1.5G) offers 61.1 mA/cm² above the band gap of 0.66 eV, of which a film 500 nm thick on a mirror, with no reflection at its front, absorbs 47.9 by direct transitions. With only the radiative loss of a perfect absorber with that gap, a film's efficiency would be 16.6%.", "The onsets share the error of HSE06's gap. In our tests on 27 semiconductors to which it gave under 1 eV, HSE06 missed the measured gap by 0.2 eV on average.", "The remaining notes are on the crystal's structure and ground state.", "In r²SCAN+rVV10, a gap as narrow as this crystal's is often half the real one, or less."]}, "run_times": {"this_property": ["HSE06 single point with band energies, 3 runs (9 atoms, 96 k-points): from 24 s (bands at 1 k-point) to 35 s (bands at 5 k-points) on 16 vCPUs (AMD EPYC), summing to 94 s.", "HSE06 single point (9 atoms, 96 k-points): 37 min on 16 vCPUs (AMD EPYC).", "r²SCAN+rVV10 single point with independent-particle optics, 2 runs (9 atoms, 200 k-points): 24 s (1 k-point for the optics, 22 empty bands) and 5.7 min (48 empty bands) on 4 vCPUs (AMD EPYC).", "Together these used 11 vCPU-hours."]}}